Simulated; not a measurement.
{"formula": "TiPt6Ga", "space_group": "P4/mmm", "property": "relaxed structure and formation energy", "method": {"name": "r²SCAN", "program": "our DFT code", "known_error": "On alloys and other crystals with few anions or none in our tests, it missed measured formation enthalpies by 0.05 eV per atom and volumes by 1.5% on average. Its competing phases and elements may have used any of our builds. Put on one zero, their energies agreed within 0.13 meV per atom in nine of ten, but about one magnetic run in fifty ended in another state."}, "notes": ["A learned potential took the relaxation's first steps, and DFT finished it. No distortion of lower symmetry was looked for, except any that an order of spins or orbitals brings, so the crystal may be unstable against one.", "The values with spin–orbit coupling rest on a further run, with no atom moved. All the others leave it out. In our tests on six compounds, our DFT code and VASP differed by 0.01 eV per atom on average in the coupling's effect on the formation energy.", "The hull is built from a list of measured and predicted phases of these elements, in the same method. Most of those were relaxed by a learned potential and then loosely by DFT, which in a few left the potential's cell as it was.", "In our tests the cohesive energies of 22 transition metals missed by 0.4 eV per atom on average, and a compound carries its elements' errors in proportion.", "The states at the Fermi level are averaged over about 0.1 eV.", "A label such as Pt1 counts that element's sites, in the structure's order.", "The formation energy is relative to ω-Ti (lower in r²SCAN than its usual form), fcc Pt and α-Ga.", "Our list of phases has no other structure of this formula, so none was compared."], "structure": {"cell": {"a": 3.916, "c": 7.82}, "sites": [["Ti", "1a", 0, 0, 0], ["Pt", "1c", 0.5, 0.5, 0], ["Pt", "1d", 0.5, 0.5, 0.5], ["Pt", "4i", 0, 0.5, 0.2456], ["Ga", "1b", 0, 0, 0.5]], "relaxed_in": "r²SCAN", "before_relaxation": {"source": "a calculated one, made by putting other elements into a structure from the Materials Project or the Crystallography Open Database and relaxing it with the learned potential PET-OMat", "space_group": "P4/mmm", "cell": {"a": 3.956, "c": 7.838}, "sites": [["Ti", "1a", 0, 0, 0], ["Pt", "1c", 0.5, 0.5, 0], ["Pt", "1d", 0.5, 0.5, 0.5], ["Pt", "4i", 0, 0.5, 0.2452], ["Ga", "1b", 0, 0, 0.5]]}}, "values": {"formation_energy_eV_per_atom": -0.726, "energy_above_hull_meV_per_atom": 0, "cohesive_energy_eV_per_atom": 5.93, "band_gap_eV": 0.0, "states_at_fermi_level_per_eV_per_atom": 0.5, "unenhanced_sommerfeld_coefficient_mJ_per_K2_per_mol_of_atoms": 1.18, "density_g_per_cm3": 17.84, "volume_Å3_per_atom": 14.99, "magnetic_order": "none", "formation_energy_with_spin_orbit_eV_per_atom": -0.699, "band_gap_with_spin_orbit_eV": 0.0, "states_at_fermi_level_with_spin_orbit_per_eV_per_atom": 0.47, "dimensions_of_bonding": 3, "is_polar": false, "nearest_neighbours_Å": {"Pt–Pt": 2.74, "Ti–Pt": 2.74, "Pt–Ga": 2.77}, "neighbours": {"Ti": "12 Pt (8 at 2.74 and 4 at 2.77 Å) [cuboctahedron]", "Pt1": "8 Pt at 2.74 Å and 4 Ti at 2.77 Å [cuboctahedron]", "Pt2": "4 Ga at 2.77 Å and 8 Pt at 2.79 Å [cuboctahedron]", "Pt3": "2 Ti at 2.74 Å, 8 Pt (2 at 2.74, 4 at 2.77 and 2 at 2.79 Å) and 2 Ga at 2.79 Å [cuboctahedron]", "Ga": "12 Pt (4 at 2.77 and 8 at 2.79 Å) [cuboctahedron]"}, "shortest_distances_of_other_pairs_Å": {"Ti–Ga": 3.91, "Ti–Ti": 3.92, "Ga–Ga": 3.92}, "lowest_mixture_of_other_formulas": [{"formula": "Ti2Pt9Ga", "space_group": "P4/mmm", "share_of_atoms": 0.5, "formation_energy_eV_per_atom": -0.798, "structure_is_from": "Alexandria"}, {"formula": "TiPt9Ga2", "space_group": "P4/mmm", "share_of_atoms": 0.5, "formation_energy_eV_per_atom": -0.643, "structure_is_from": "Alexandria"}], "energy_above_that_mixture_meV_per_atom": -5}, "notes_on_the_results": {"notes": ["The relaxed crystal is itself among the listed phases, one built by analogy with a form of TiNi₆Ga.", "No lower state came from starting with parallel spins."]}, "run_times": {"relaxation_and_ground_state": ["The learned potential PET-MAD, first guess at the structure, which DFT may not use (8 atoms): 11 s on 4 vCPUs (Intel Xeon).", "Our DFT code, r²SCAN single point, 5 runs (8 atoms): from 8 s (294 k-points, spin-polarised, light settings) to 12 s (810 k-points) on 4 vCPUs, summing to 51 s.", "Our DFT code, r²SCAN relaxation (8 atoms, 294 k-points, 5 steps): 9 s on 4 vCPUs (AMD EPYC 9R45).", "Our DFT code, r²SCAN single point with band energies (8 atoms, 384 k-points, bands at 186 k-points): 15 s on 4 vCPUs (Intel Xeon).", "Our DFT code, r²SCAN single point with density of states (8 atoms, 144 k-points, 1,152-point k-mesh for the density of states): 7 s on 4 vCPUs (AMD EPYC).", "Our DFT code, r²SCAN+SOC single point with density of states (8 atoms, 144 k-points, 1,152-point k-mesh for the density of states): 12 s on 16 vCPUs (AMD EPYC).", "Together these used 9.4 vCPU-minutes."]}}